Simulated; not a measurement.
{"formula": "Na2Sc2Bi2O", "space_group": "I4/mmm", "property": "band gap", "method": {"name": "HSE06, without phonons or spin–orbit coupling, but for the values that name the coupling", "program": "dft", "known_error": "In our tests HSE06 closed several narrow gaps, of up to 0.3 eV, and an optical one of 0.75 eV. A zero can also be false where the real crystal has a lower symmetry."}, "notes": ["The calculation keeps the crystal's symmetry, so it could miss a gap that needs orbitals or charges to order, or atoms to pair."], "caution": "The crystal's structure or ground state is in some doubt; see the notes after the results.", "values": {"band_gap_eV": 0.0, "band_gap_with_spin_orbit_eV": 0.0}, "structure": {"cell": {"a": 4.431, "c": 16.661}, "sites": [["Na", "4e", 0, 0, 0.1759], ["Sc", "4c", 0, 0.5, 0], ["Bi", "4e", 0, 0, 0.373], ["O", "2a", 0, 0, 0]], "relaxed_in": "r²SCAN", "starting_structure": "a calculated one from the Alexandria database"}, "ground_state": {"method": "r²SCAN", "program": "dft", "energy_above_hull_meV_per_atom": 24, "band_gap_eV": 0.0, "band_gap_with_spin_orbit_eV": 0.0, "magnetic_order": "none"}, "notes_on_the_results": {"notes": ["The valence and conduction bands overlap, by at least 0.05 eV.", "When HSE06 is made self-consistent with spin–orbit coupling, any gap is still under 0.05 eV.", "The remaining notes are on the crystal's structure and ground state.", "The ground state's bands, in r²SCAN, touch or overlap only slightly, and that functional can close a real gap.", "Spin–orbit coupling takes the ground state's density of states at the Fermi level from 0.05 to 0.08 per eV per atom."]}, "run_times": {"this_property": ["HSE06 single point with band energies (7 atoms, 147 k-points, bands at 3 k-points): 13 s on 16 vCPUs (Intel Xeon).", "HSE06+SOC single point with band energies (7 atoms, 147 k-points, bands at 2 k-points): 3.4 min on 16 vCPUs (AMD EPYC).", "Together these used 57 vCPU-minutes."]}}